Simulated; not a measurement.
{"formula": "Bi6GeSe10", "space_group": "R-3m", "property": "a calculation that gave no result", "of": {"calculation": "the electrons' response", "settings": {"functional": "hse06"}}, "method": {"name": "the electrons' response in HSE06, for the crystal as relaxed in r²SCAN+rVV10", "program": "dft"}, "notes": ["The remaining notes are on the crystal's structure and ground state.", "The ground state's band edges weren't searched for again with spin–orbit coupling, so its gap with that may be too wide. The ground state's two gaps alone don't show whether spin–orbit coupling has inverted the bands.", "Without spin–orbit coupling, the gap in r²SCAN+rVV10 of a compound of Pb, Bi or Po can be far wider than the real one, as it is in PbTe and Bi₂Te₃.", "With spin–orbit coupling a gap in r²SCAN+rVV10 is usually too narrow, unless the bands are inverted, so it needn't be nearer the real one than the gap without."], "structure": {"cell": {"a": 4.123, "c": 97.744}, "sites": [["Ge", "3a", 0, 0, 0], ["Bi", "6c", 0, 0, 0.2367], ["Bi", "6c", 0, 0, 0.2974], ["Bi", "6c", 0, 0, 0.4697], ["Se", "6c", 0, 0, 0.0519], ["Se", "6c", 0, 0, 0.1165], ["Se", "6c", 0, 0, 0.181], ["Se", "6c", 0, 0, 0.3492], ["Se", "6c", 0, 0, 0.4139]], "relaxed_in": "r²SCAN+rVV10", "starting_structure": "a guess, made by putting other elements into a known structure and scaling its cell"}, "ground_state": {"method": "r²SCAN+rVV10", "program": "dft", "energy_above_hull_meV_per_atom": 12, "magnetic_order": "none"}, "notes_on_the_results": {"notes": ["It was stopped before it finished."]}, "run_times": {"this_calculation": ["HSE06 single point (17 atoms, 49 k-points): 60 s on 16 vCPUs (AMD EPYC).", "HSE06 DFPT permittivity and Born charges with their ground state, unfinished (17 atoms, 49 k-points): 10 h on 32 vCPUs (AMD EPYC).", "Together these used 320 vCPU-hours."]}}